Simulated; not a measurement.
{"formula": "HgCdSe2", "space_group": "Pmn2_1", "property": "electronic permittivity and Born charges", "method": {"name": "HSE06 perturbation theory, with the ions held, on the structure from r²SCAN+rVV10", "program": "dft", "known_error": "In our tests of HSE06 on 19 crystals without moments, the electronic permittivity was typically 2% from the measured one, and at worst 35% too low."}, "notes": ["The structure's stability wasn't tested in HSE06.", "The remaining notes are on the crystal's structure and ground state.", "The ground state's two gaps alone don't show whether spin–orbit coupling has inverted the bands."], "caution": "Some of these results are doubtful; see the notes after them.", "structure": {"cell": {"a": 4.334, "b": 7.478, "c": 7.086}, "sites": [["Hg", "2a", 0, 0.085, 0], ["Cd", "2a", 0, 0.4171, 0.4987], ["Se", "2a", 0, 0.0841, 0.6236], ["Se", "2a", 0, 0.4206, 0.1254]], "relaxed_in": "r²SCAN+rVV10", "starting_structure": "a calculated one from the Alexandria database"}, "values": {"electronic_permittivity": null, "refractive_index": null, "principal_refractive_indices": null, "birefringence": null, "reflectance_below_the_gap": null, "electronic_polarisability_Å3_per_formula_unit": null, "electronic_permittivity_tensor": null, "born_charges_e": null}, "ground_state": {"method": "r²SCAN+rVV10", "program": "dft", "energy_above_hull_meV_per_atom": 18, "magnetic_order": "none"}, "notes_on_the_results": {"notes": ["The numbers that follow are only as calculated, and are too unsure to count as results. The response to a field didn't converge with the k-points of our usual mesh, and no finer one was run. The DFT code puts the error of ε∞ at 1.9.", "Electronic permittivity ε∞, with the ions held: 7.72 along a, 7.57 along b and 7.68 along c, with a mean of 7.66. Well below the gap and above the vibrations, the mean gives a refractive index of 2.767, and the birefringence is 0.027.", "Born charges in e, as means over directions: Hg +2.72, Cd +2.23, Se1 −2.59, Se2 −2.37.", "Where the gap without exact exchange is narrow or closed, as it is here, HSE06's electronic permittivity can be far off.", "Spin–orbit coupling more than halves the gap in r²SCAN+rVV10, so these values, which leave it out, may be far off.", "The remaining notes are on the crystal's structure and ground state.", "In r²SCAN+rVV10, a gap as narrow as this crystal's is often half the real one, or less."]}, "run_times": {"this_property": ["HSE06 single point (8 atoms, 45 k-points): 28 s on 16 vCPUs (AMD EPYC).", "HSE06 DFPT permittivity and Born charges with their ground state (8 atoms, 45 k-points, 768-point k-mesh for the field's response in a reduced basis, 12-point k-mesh for the exact exchange in that response): 18 min on 32 vCPUs (AMD EPYC).", "Together these used 9.8 vCPU-hours."]}}